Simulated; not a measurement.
{"formula": "Zn2Ga2Al3", "space_group": "P-1", "property": "relaxed structure and formation energy", "method": {"name": "r²SCAN", "program": "dft", "known_error": "On alloys and other crystals with few anions or none in our tests, it missed measured formation enthalpies by 0.05 eV per atom and volumes by 1.5% on average. Its competing phases and elements may have used any of our builds. Put on one zero, their energies agreed within 0.13 meV per atom in nine of ten, but about one magnetic run in fifty ended in another state."}, "notes": ["The hull is built from a list of measured and predicted phases of these elements, in the same method. Most of those were relaxed by a learned potential and then loosely by DFT, which in a few left the potential's cell as it was.", "The states at the Fermi level are averaged over about 0.1 eV.", "A label such as Al1 counts that element's sites, in the structure's order.", "The crystal's structure is within 0.1 Å of space group C2/m.", "The formation energy is relative to hcp Zn, α-Ga and fcc Al.", "Our list of phases has no other structure of this formula, so none was compared."], "structure": {"cell": {"a": 4.684, "b": 4.894, "c": 6.147, "alpha": 106.16, "beta": 105.2, "gamma": 107.73}, "sites": [["Zn", "2i", 0.3807, 0.8803, 0.7618], ["Ga", "2i", 0.1214, 0.6218, 0.2443], ["Al", "1a", 0, 0, 0], ["Al", "2i", 0.2594, 0.2592, 0.5189]], "relaxed_in": "r²SCAN", "before_relaxation": {"source": "a calculated one from the Alexandria database", "space_group": "P-1", "cell": {"a": 4.823, "b": 4.889, "c": 6.225, "alpha": 103.06, "beta": 107.08, "gamma": 108.57}, "sites": [["Zn", "2i", 0.3826, 0.8724, 0.764], ["Ga", "2i", 0.1119, 0.6194, 0.2435], ["Al", "1a", 0, 0, 0], ["Al", "2i", 0.2611, 0.2581, 0.5196]]}}, "values": {"formation_energy_eV_per_atom": 0.093, "energy_above_hull_meV_per_atom": 93, "cohesive_energy_eV_per_atom": 2.68, "band_gap_eV": 0.0, "states_at_fermi_level_per_eV_per_atom": 0.34, "unenhanced_sommerfeld_coefficient_mJ_per_K2_per_mol_of_atoms": 0.8, "density_g_per_cm3": 4.89, "volume_Å3_per_atom": 17.04, "magnetic_order": "none", "dimensions_of_bonding": 3, "is_polar": false, "nearest_neighbours_Å": {"Zn–Zn": 2.6, "Ga–Ga": 2.67, "Ga–Al": 2.68, "Zn–Al": 2.68}, "neighbours": {"Zn": "1 Zn at 2.60 Å, 6 Al at 2.68 to 2.80 Å and 3 Ga (1 at 2.82 and 2 at 2.83 Å)", "Ga": "1 Ga at 2.67 Å, 6 Al at 2.68 to 2.88 Å and 3 Zn (1 at 2.82 and 2 at 2.83 Å)", "Al1": "4 Zn at 2.68 Å, 4 Ga (2 at 2.78 and 2 at 2.79 Å) and 2 Al at 2.84 Å", "Al2": "4 Ga (2 at 2.68, 1 at 2.86 and 1 at 2.88 Å), 4 Zn (1 at 2.78, 1 at 2.79 and 2 at 2.80 Å) and 3 Al (2 at 2.83 and 1 at 2.84 Å)"}, "lowest_mixture_of_other_formulas": [{"formula": "Al", "share_of_atoms": 0.429}, {"formula": "Ga", "share_of_atoms": 0.286}, {"formula": "Zn", "share_of_atoms": 0.286}], "energy_above_that_mixture_meV_per_atom": 93}, "notes_on_the_results": {"notes": ["DFT reaches this structure both by itself and after a learned potential has taken the relaxation's first steps. No distortion of lower symmetry was looked for, except any that an order of spins or orbitals brings, so the crystal may be unstable against one.", "No moments survive from a start with parallel spins."]}, "run_times": {"relaxation_and_ground_state": ["The learned potential PET-MAD, first guess at the structure, which DFT may not use (7 atoms): 20 s on 4 vCPUs (AMD EPYC).", "r²SCAN single point, 3 runs (7 atoms): from 10 s (80 k-points, spin-polarised) to 13 s (336 k-points, light settings) on 4 vCPUs (Intel Xeon), summing to 33 s.", "r²SCAN single point (7 atoms, 336 k-points, spin-polarised, light settings): 4 s on 16 vCPUs (AMD EPYC).", "r²SCAN relaxation, 4 runs (7 atoms): from 14 s (792 k-points, 8 steps) to 21 s (336 k-points, 10 steps) on 16 vCPUs, summing to 68 s.", "r²SCAN single point with band energies (7 atoms, 420 k-points, bands at 984 k-points): 18 s on 16 vCPUs (Intel Xeon).", "Together these used 28 vCPU-minutes."]}}